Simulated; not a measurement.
{"formula": "Cs3Ag2BaBr9", "space_group": "P-3m1", "property": "plasma frequency and Fermi velocity", "method": {"name": "r²SCAN+rVV10", "program": "The DFT code and BoltzTraP2 26.3.1", "known_error": "In our tests on 28 metals, its plasma frequencies missed the measured ones by 13% in the median and were mostly too high, most of all in the magnets Fe and FeSn, at 1.7 and 2.6 times the measured."}, "notes": ["BoltzTraP2 interpolated the bands from 131 irreducible k-points. The sums over the Fermi surface are at 300 K, without spin–orbit coupling. The plasma frequency is Drude's, unscreened. All electrons are taken to have one mean free path λ, which isn't calculated. Correlations that make electrons heavier are left out."], "caution": "The crystal's structure or ground state is in some doubt; see the notes after the results.", "values": {"plasma_frequency_eV": 1.01, "rms_fermi_velocity_1e5_m_per_s": 2.15, "resistivity_times_mean_free_path_1e-16_ohm_m2": 115, "lowest_plasma_frequency_eV": 0.81, "highest_plasma_frequency_eV": 1.1, "resistivity_times_mean_free_path_along_best_axis_1e-16_ohm_m2": 104, "resistivity_times_mean_free_path_along_worst_axis_1e-16_ohm_m2": 147}, "structure": {"cell": {"a": 7.853, "c": 10.061}, "sites": [["Cs", "1a", 0, 0, 0], ["Cs", "2d", "1/3", "2/3", 0.3071], ["Ag", "2d", "1/3", "2/3", 0.8542], ["Ba", "1b", 0, 0, 0.5], ["Br", "3e", 0.5, 0, 0], ["Br", "6i", 0.1743, 0.8257, 0.6949]], "relaxed_in": "r²SCAN+rVV10", "starting_structure": "a calculated one from the Alexandria database"}, "ground_state": {"method": "r²SCAN+rVV10", "program": "dft", "energy_above_hull_meV_per_atom": 84, "magnetic_order": "none"}, "notes_on_the_results": {"notes": ["The plasma frequency is 1.10 eV in the ab plane and 0.81 along c, with a root mean square of 1.01. On their own k-mesh, these sums have 0.30 states per eV and atom at the Fermi level.", "The resistivity times λ is 104 × 10⁻¹⁶ Ω m² in the ab plane and 147 along c, with a harmonic mean of 115.", "The remaining notes are on the crystal's structure and ground state.", "The ground state's Fermi level lies about 0.3 eV below a gap of about 3.3 eV, with 2 holes between them for every 15 atoms.", "By the formula's charges, there are holes on its Ag or its anions, which r²SCAN+rVV10 may spread too far. So the real crystal may have moments or a gap, as most other salts with such holes do in our calculations."]}, "run_times": {"this_property": ["r²SCAN+rVV10 single point with band energies, 5 runs (15 atoms, 100 k-points): from 10 s (bands at 24 k-points) to 66 s (bands at 320 k-points) on 16 vCPUs (Intel Xeon), summing to 2.6 min.", "BoltzTraP2, band interpolation and Boltzmann transport, 3 runs (15 atoms, 3 bands): from 2 s (60 irreducible k-points) to 3 s (131 irreducible k-points) on 4 vCPUs (AMD EPYC), summing to 8 s.", "Together these used 42 vCPU-minutes."]}}